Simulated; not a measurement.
{"formula": "GaSb", "space_group": "P6_3mc", "property": "point defect", "of": {"defect": "Sn on Ga's site"}, "method": {"name": "DD-RSH-CAM supercell at one k-point, with the atoms held where r²SCAN+rVV10 left them after a search in PBEsol, and corrected for its size", "program": "VASP 6.6.1, with our DFT code for the band gap and the permittivities, and pydefect 0.10.1 for the correction", "known_error": "Seventeen donors' levels were 0.19 eV from measured ones on average, but the six deeper than 0.1 eV were 0.4 off and the worst 1.7."}, "notes": ["Charges from +1 to −1 were calculated, in a supercell of 48 atoms whose images lie 11.2 Å apart. There, at one mean-value k-point, away from Γ, VASP relaxed twelve defect structures with PBEsol, and then, with r²SCAN+rVV10, the best at each charge that the defect held. A relaxation stops, often at its first step in the second functional, once it is predicted to gain under 4 meV more in the first or 8 meV in the second, and that gain is counted. One that runs out of steps may have up to 50 meV left. The size correction (after Kumagai and Oba) uses a static permittivity of 14.8 to 15.3 by axis. Across a direct gap of only 0.45 eV that permittivity may be too large, and so the correction too small.", "Only the nearest neighbours are listed, so longer bonds may be left out.", "A shallow level's depth isn't the hybrid's own, since the model takes its mass and permittivity from the study in r²SCAN.", "The remaining notes are on the crystal's structure and ground state.", "The ground state's two gaps alone don't show whether spin–orbit coupling has inverted the bands.", "With spin–orbit coupling a gap in r²SCAN+rVV10 is usually too narrow, unless the bands are inverted, so it needn't be nearer the real one than the gap without."], "caution": "The crystal's structure or ground state is in some doubt; see the notes after the results.", "structure": {"cell": {"a": 4.301, "c": 7.094}, "sites": [["Ga", "2b", "1/3", "2/3", 0], ["Sb", "2b", "1/3", "2/3", 0.3737]], "relaxed_in": "r²SCAN+rVV10", "starting_structure": "a calculated one from the Materials Project"}, "values": {"host_band_gap_eV": 0.76, "stable_charges": [1, 0], "transition_levels": [{"charges": "+1/0", "above_valence_band_eV": 0.76, "below_conduction_band_eV": 0.0, "kind": "shallow donor"}]}, "ground_state": {"method": "r²SCAN+rVV10", "program": "our DFT code", "energy_above_hull_meV_per_atom": 12, "magnetic_order": "none"}, "notes_on_the_results": {"notes": ["VASP then ran DD-RSH-CAM on three of the defect's structures and on the perfect cell, with the atoms held. Those are the states that were stable in r²SCAN or might become so, and the hybrid hasn't tested any other charge. The valence-band top is the perfect cell's highest level, moved by r²SCAN's step from its k-point to the true top, and the gap of 0.8 eV is DD-RSH-CAM's by our DFT code. These values leave out spin–orbit coupling, which narrows the ground state's gap by 0.23 eV. DD-RSH-CAM's share of exact exchange falls from 100% at short range to 7% at long range, which is the inverse of the crystal's electronic permittivity, and is half way between at 0.4 Å.", "As the Fermi level rises through the gap, the defect's charge goes from +1 to 0. (+1/0) is shallow: no deeper state of its electron was found, and a hydrogen-like model with a calculated band mass of 0.1 free-electron masses binds it by under 0.01 eV. No negative state was found to be stable in the gap (though the crossing (+1/−1) lies only 0.35 eV inside the conduction band).", "Counting from the valence-band top, the study from r²SCAN+rVV10's energies, in HSE06's gap of 0.7 eV, has (+1/0) shallow, under 0.01 eV from the conduction-band bottom by a hydrogen-like model.", "At a charge of +1, it has 4 Sb at 2.80 Å, where Ga had 4 Sb at 2.64 Å.", "The remaining notes are on the crystal's structure and ground state.", "The crystal lies 12 meV per atom above another structure of this formula, one from the Materials Project in space group F-43m.", "In r²SCAN+rVV10, a gap as narrow as this crystal's is often half the real one, or less."]}, "run_times": {"this_property": ["Our DFT code, r²SCAN DFPT permittivity and Born charges with their ground state (4 atoms, 486 k-points, 1,568-point k-mesh for the density and further k-points of its own for the field's response): 4.0 min on 4 vCPUs (AMD EPYC).", "Our DFT code, RPA@r²SCAN dielectric matrix at one q-point with its ground state (4 atoms, 2×2×2 k-mesh, 1,020 empty bands, 150 eV screening cutoff): 13 s on 16 vCPUs (AMD EPYC).", "Our DFT code, DD-RSH-CAM single point (4 atoms, 196 k-points): 30 s on 16 vCPUs (AMD EPYC).", "Our DFT code, DD-RSH-CAM's screened stand-in single point with band energies (4 atoms, 196 k-points, bands at 3 k-points): 44 s on 16 vCPUs (AMD EPYC).", "Our DFT code, r²SCAN single point, 2 runs (4 atoms): 6 s (108 k-points) and 9 s (486 k-points) on 4 vCPUs.", "Our DFT code, r²SCAN single point with band energies, 2 runs (4 atoms, 245 k-points): 7 s (bands at 15 k-points) and 12 s (bands at 112 k-points) on 4 vCPUs (Intel Xeon).", "Our DFT code, HSE06 single point with band energies (4 atoms, 196 k-points, bands at 2 k-points): 27 s on 16 vCPUs (AMD EPYC).", "Our DFT code, r²SCAN single point with band energies (4 atoms, 196 k-points, bands at 4 k-points): 6 s on 4 vCPUs (AMD EPYC).", "Our DFT code, r²SCAN DFPT Γ-point phonons, permittivity and Born charges with their ground state (4 atoms, 486 k-points, 1,568-point k-mesh for the density and further k-points of its own for the field's response): 68 s on 16 vCPUs (AMD EPYC).", "pydefect, finite-size charge corrections, 13 runs: 2 to 3 s each on 4 vCPUs (AMD EPYC), summing to 31 s.", "Its runs, timed or not, include those on the perfect crystal, and the semilocal search for the defect's structures."]}}